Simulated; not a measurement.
{"formula": "LaMn2SiC", "space_group": "Cmcm", "property": "orbital make-up of the electronic states", "method": {"name": "r²SCAN, with Löwdin's projections of the states", "program": "our DFT code", "known_error": "In our tests on 61 crystals, our DFT code and VASP agreed within 0.05 eV on a centre and 1 point on a share nine times in ten, but another choice of orbitals often changes a share by 10 to 60% of itself, and typically moves a centre by 0.1 eV, or by 0.3 for an early metal's d and 0.7 for a metal's p."}, "notes": ["Our DFT code projects the states on free atoms' orbitals, made orthogonal by Löwdin's method, and our own script averages over energy, so counts and shares are approximate.", "A shell's centre is the mean energy of the middle 80% of its filled states, over all its element's atoms, and its marks are the means around their 10% and 90% points. Its count includes its share of the bonds, so a formally empty shell has one too.", "Energies are from the Fermi level, and states are counted down to −12 eV, or −17 for La 5d, Si 3p and C 2p. A shell may have gaps between its marks, so its centre is a mean and needn't be a level. Weight in a distant band can pull a mark far out, and the centre too.", "Densities of states are of both spins, and are converged to about 5%, except beside narrow peaks and in dips. Those at the Fermi level are averaged over about 0.1 eV, so beside a steep edge they take in its tail.", "The rest of the states lies in shells that aren't named, such as most elements' outer s, or in no orbital, as between the atoms. Most metals' empty p shells aren't projected on, so their neighbours' counts and shares take in part of that weight.", "The d shell of La is wide enough to take in part of the neighbours' states, so its weight in the filled states and at the Fermi level can be too high.", "The f shell of La is empty in the free atom, so its count is mixed in from other states, and its weight in the filled states and at the Fermi level depends much on the projection.", "The remaining notes are on the crystal's structure and ground state.", "r²SCAN can give a metal moments that are too large, or that the real one lacks, and can choose the wrong order."], "values": {"filled_shells": {"La 5d": {"electrons_per_atom": 2.3, "centre_eV": null, "lower_mark_eV": null, "upper_mark_eV": -0.5}, "La 4f": {"electrons_per_atom": 0.2, "centre_eV": -2.19, "lower_mark_eV": -6.3, "upper_mark_eV": -0.3}, "Mn 3d": {"electrons_per_atom": 5.6, "centre_eV": -2.79, "lower_mark_eV": -4.4, "upper_mark_eV": -0.8}, "Si 3p": {"electrons_per_atom": 3.2, "centre_eV": -2.98, "lower_mark_eV": -5.1, "upper_mark_eV": -1.1}, "C 2p": {"electrons_per_atom": 3.3, "centre_eV": -3.14, "lower_mark_eV": -5.3, "upper_mark_eV": -1.3}}, "states_at_the_fermi_level_per_eV_per_atom": 0.4, "mean_states_per_eV_per_atom_in_ranges_from_the_fermi_level": {"−1.5 to 0 eV": 0.54, "−0.3 to 0 eV": 0.61, "0 to 0.3 eV": 0.39, "0 to 1.5 eV": 0.72}, "shares_at_the_fermi_level_percent": {"Mn 3d": 55, "La 5d": 15, "C 2p": 10, "Si 3p": 10, "La 4f": 3, "the rest": 7}, "states_at_the_fermi_level_per_eV_per_atom_of_its_element": {"La 5d": 0.31, "La 4f": 0.055, "Mn 3d": 0.55, "Si 3p": 0.2, "C 2p": 0.2}}, "structure": {"cell": {"a": 3.978, "b": 11.109, "c": 7.24}, "sites": [["La", "4c", 0, 0.4528, 0.25], ["Mn", "8f", 0, 0.1665, 0.0612], ["Si", "4c", 0, 0.7329, 0.25], ["C", "4a", 0, 0, 0]], "relaxed_in": "r²SCAN", "starting_structure": "a calculated one from the Alexandria database"}, "ground_state": {"method": "r²SCAN", "program": "our DFT code", "energy_above_hull_meV_per_atom": 41, "magnetic_order": "antiferromagnetic"}, "notes_on_the_results": {"notes": ["Part of La 5d lies far down, among the s bands, which pull its lower mark down to −9.4 eV, and can pull its centre too, which comes out at −3.13 eV, so neither is given as a value.", "Within 1.5 eV of the Fermi level the density of states, per eV and atom and averaged over about 0.1 eV, is highest (1.01) at +1.15 eV. Within 1.5 eV of the Fermi level it is lowest (0.33) at +0.10 eV."]}, "run_times": {"this_property": ["Our DFT code, r²SCAN single point with density of states (20 atoms, 180 k-points, 918-point k-mesh for the density of states, spin-polarised): 82 s on 16 vCPUs (AMD EPYC)."]}}